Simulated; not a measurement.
{"formula": "ZrVCl6", "space_group": "P-31c", "property": "refractive index and optical absorption", "method": {"name": "r²SCAN+U+rVV10 by independent particles, moved to HSE06's gap, without excitons, local fields, phonons or spin–orbit coupling", "program": "dft", "known_error": "We have no test on magnets, and in our tests on 54 other crystals with direct gaps over 1.2 eV, it missed the refractive index measured below the gap by 3% on average."}, "notes": ["In a magnet one shift for all transitions is crude, and those within an ion's own shell, which colour many such crystals, are missing. Local fields would lower the index and the absorption most for light polarised perpendicular to its layers. In our tests on four layered semiconductors, that index less the one within the layers was 0.2 to 0.6 too high, so a large birefringence may be half the real one, and a small one many times too small or of the wrong sign.", "The onsets share the error of HSE06's gap. In our tests on 44 magnetic insulators of 3d metals, HSE06 missed the measured gap, mostly an edge of absorption, by 0.7 eV on average, and was usually too wide.", "The remaining notes are on the crystal's structure and ground state.", "In our tests on five chlorides and bromides, the gap in r²SCAN with a U was up to 1.5 eV too narrow.", "r²SCAN+U+rVV10 can choose the wrong magnetic order, or give one to a crystal that really has none."], "caution": "The crystal's structure or ground state is in some doubt; see the notes after the results.", "structure": {"cell": {"a": 6.227, "c": 11.737}, "sites": [["Zr", "2c", "1/3", "2/3", 0.25], ["V", "2a", 0, 0, 0.25], ["Cl", "12i", 0.0141, 0.3343, 0.1289]], "relaxed_in": "r²SCAN+U+rVV10 (U = 1 eV on V)", "starting_structure": "a calculated one, made by putting other elements into a structure from the Materials Project or the Crystallography Open Database and relaxing it with the learned potential PET-OMat"}, "values": {"refractive_index_at_long_wavelengths": 1.95, "electronic_permittivity": 3.82, "refractive_index_at_589_nm": 2.05, "refractive_index_at_589_nm_by_polarisation": {"across c": 2.09, "along c": 1.95}, "birefringence_at_long_wavelengths": 0.081, "birefringence_at_589_nm": 0.136, "abbe_number": null, "onset_of_direct_absorption_at_1_per_μm_eV": 2.78, "onset_above_band_gap_eV": 0.09, "onset_of_direct_absorption_at_10_per_μm_eV": 2.83, "direct_absorption_at_589_nm_per_μm": 0, "efficiency_of_an_ideal_solar_cell_0.5_μm_thick_by_direct_absorption_percent": 4.9}, "ground_state": {"method": "r²SCAN+U+rVV10", "program": "dft", "energy_above_hull_meV_per_atom": 0, "magnetic_order": "antiferromagnetic", "kind_of_order_is_decided_in_this_method": false}, "notes_on_the_results": {"notes": ["Every transition is moved up by 0.81 eV, which makes the least direct gap 2.69 eV, as in HSE06. That is also its band gap.", "The transition across r²SCAN+U+rVV10's least direct gap, at M, is forbidden or nearly so: its Kane energy 2|p|²/m is under 0.01 eV. The first transition at that point whose mean Kane energy is 1 eV or more lies 2.74 eV higher.", "The polarisations' onsets lie close together: their spread, from where one reaches 1 per μm to where all do, is 0.02 eV.", "Up to 10 eV, the mean ε₂, smoothed by 0.1 eV, has peaks of 2.6 at 2.9 eV, 4.9 at 5.3 eV, 1.8 at 6.8 eV and 5.2 at 7.8 eV.", "The mean index rises by 0.1362 from 656 to 486 nm, for an Abbe number of 7.7, which doesn't count, since the crystal absorbs at or near those wavelengths.", "Sunlight (AM1.5G) offers 4.1 mA/cm² above the band gap of 2.69 eV, of which a film 500 nm thick on a mirror, with no reflection at its front, absorbs 2.2. With only the radiative loss of a perfect absorber with that gap, a film's efficiency would be 4.9%.", "The remaining notes are on the crystal's structure and ground state.", "The magnetic order is undecided, since the lowest states are too close to rank with confidence.", "The gap depends on the order: in r²SCAN+U+rVV10 and on the same k-points, another state, with a net moment of 3.0 μB per formula unit, has a gap that is 0.07 eV narrower."]}, "run_times": {"this_property": ["HSE06 single point with band energies (16 atoms, 32 k-points, bands at 1 k-point, spin-polarised): 1.8 min on 16 vCPUs (Intel Xeon).", "r²SCAN+U+rVV10 single point with independent-particle optics (16 atoms, 144 k-points, 160 bands, k·p interpolation between the k-points, spin-polarised): 47 s on 16 vCPUs (AMD EPYC).", "r²SCAN+U+rVV10 single point with independent-particle optics (16 atoms, 144 k-points, 1 k-point for the optics, 48 empty bands, spin-polarised): 52 s on 16 vCPUs (Intel Xeon).", "Together these used 55 vCPU-minutes."]}}